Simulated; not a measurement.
{"material": "amorphous SiO₂/largely crystalline HfO₂ with an oxide layer of 50% B and 50% P", "family": "dipole layers between amorphous silica and largely crystalline hafnia", "design": {"dopant": "P", "codopant": "B", "share": 50}, "added_cations_1e14_per_cm2": {"B": 3.63, "P": 3.63}, "method": "Learned potentials made this structure. NEP89 quenched the two films, and PET-MAD relaxed them, and then, with every mass set to 25 u, melted the middle of the stack at 5000 K, held it at 3200 K for 4.5 ps, cooled it to 1400 K in 9 ps and then to 100 K, and relaxed it. r²SCAN at 500 eV (PAW, Γ point, dipole correction) then relaxed it for up to 12 steps, towards 0.12 eV/Å. Atoms tagged 0 stayed where the potentials put them, and those tagged 2 moved as one body. The undoped stacks' and crystalline oxides' values were calculated beforehand in the DFT code, with the same PAW files. A threshold shift is the vacuum step of a blank, which is the same stack with a layer of HfO₂, less this stack's. In trials with P alone, no chain of bonds joined the silica to the hafnia in 3 of 16 cells. The shift of such a cell is that of two separate faces with the oxide between them, and not of a bonded gate stack.", "check_against_measurements": "This method missed its check: for six elements, differences between mean shifts were 0.32 V off, where 0.25 was allowed and predicting no change gives 0.44. That supports a large change's direction, and not its size. The other quantities are unchecked. No measured shift was compared for B. No measured shift was compared for P.", "limits": "There is no silicon channel, gate metal or fixed charge, and the layer was put at the interface by hand. The potentials have no explicit long-range electrostatics. PET-MAD's energies favour large dipoles more than r²SCAN's do, so it probably exaggerates differences between layers. The slab's free faces can set its gap. The melt's height is fixed by an assumed volume for each oxide, which the added thickness mostly repeats.", "note": "This is one small glass. Its step scatters from glass to glass by 0.6 to 1.2 V, depending on the layer, so only the mean of many is a prediction. A state's shares are as the DFT code divides it among the atoms, and another division would give other shares.", "zero_of_the_shifts": "The blank only adds HfO₂ to HfO₂, which should shift nothing, yet its vacuum step lies 0.26 ± 0.05 V from that of the stack with no layer, for an unknown cause. So the zero of these shifts is unsure by about that much, and those from the blank were mostly more negative than the measured ones.", "threshold_shift_of_all_cells_V": {"mean": -0.343, "standard_error": 0.113, "cells": 126, "mean_from_the_stack_with_no_layer": -0.078}, "r2SCAN": {"vacuum_step_hafnia_less_silica_eV": -1.214, "slab_gap_eV": 4.313, "highest_filled_state_shares": {"O": 0.94, "Si": 0.0, "Hf": 0.03, "B": 0.02, "P": 0.0}, "lowest_empty_state_shares": {"O": 0.38, "Si": 0.0, "Hf": 0.61, "B": 0.0, "P": 0.0}, "threshold_shift_V": -0.713, "largest_force_left_eV_per_angstrom": 0.106, "dopants": {"B": {"effective_coordination_number": 2.9, "oxygen_bond_angstrom": 1.36, "share_of_its_oxygens_on_Si": 0.27, "share_of_its_oxygens_on_Hf": 0.36}, "P": {"effective_coordination_number": 3.96, "oxygen_bond_angstrom": 1.535, "share_of_its_oxygens_on_Si": 0.19, "share_of_its_oxygens_on_Hf": 0.69}}, "Si_O_Si_bridges": 45, "oxygens_on_one_Si": 6, "O_O_bonds": 0}, "structure_from_the_learned_potentials": {"cell_angstrom": [10.5, 10.5, 29.0], "elements": "O O O O Si O O Si Si Si O O Si O O O O Si Si O O O O O Si Si O Si O O O O O Si Si Si O Si Si Si Si O O O O O O Si O O O O O O O O O O Si Si Si O O Si O O Si O O O Si O O O O O Hf O O Hf O O O O Hf O O O O O O O Hf O Hf O Hf O O Hf O O Hf Hf Hf Hf O Hf Hf O O Hf O O Hf O O O O O O Hf Hf O Hf O O O O O Hf Hf Hf O O Hf O Hf O O Hf O O O O O B O O B O P B B O O O O O O P O O O O P P O", "tags": "101101000001100010010001011001010111111110001101100101011110111010010001211112222122122111112211122211121112211212122121211121121212222212211222111111111111111111111111", "positions_angstrom": [[0.788, 5.717, 10.35], [8.428, 9.501, 7.2], [1.313, 2.369, 9.356], [1.292, 6.164, 12.871], [6.46, 1.243, 5.723], [6.244, 7.708, 17.047], [7.334, 5.438, 5.44], [0.918, 10.482, 6.237], [5.293, 10.36, 7.968], [8.407, 6.592, 5.898], [3.147, 2.494, 5.806], [5.796, 5.559, 12.209], [6.072, 9.066, 10.377], [2.041, 4.934, 5.776], [6.105, 4.55, 7.69], [6.341, 0.931, 7.316], [5.215, 10.225, 9.58], [0.314, 2.493, 8.05], [7.405, 8.448, 7.895], [1.531, 8.294, 9.666], [0.814, 1.424, 6.96], [8.409, 8.034, 5.068], [5.873, 8.886, 7.506], [4.584, 5.247, 9.893], [0.693, 5.272, 6.644], [5.645, 0.379, 12.721], [5.797, 1.796, 11.955], [3.574, 0.929, 5.851], [9.287, 2.164, 8.443], [5.38, 2.775, 9.51], [3.861, 0.274, 7.327], [4.08, 0.134, 13.013], [2.281, 0.068, 5.339], [0.285, 9.129, 8.907], [2.467, 7.26, 13.095], [0.833, 5.03, 11.806], [3.549, 6.708, 12.034], [0.752, 6.881, 9.265], [9.177, 1.269, 9.823], [7.316, 5.036, 12.032], [2.47, 10.466, 12.896], [7.872, 6.982, 7.39], [10.147, 10.115, 5.289], [5.003, 0.852, 5.053], [6.294, 9.666, 11.863], [9.877, 7.744, 8.943], [0.218, 3.897, 7.309], [6.509, 2.41, 10.636], [1.912, 0.9, 11.66], [9.927, 5.966, 5.873], [1.153, 6.205, 7.872], [5.316, 7.659, 10.492], [7.592, 0.254, 5.063], [1.799, 0.561, 14.264], [3.555, 4.084, 7.817], [7.599, 1.283, 10.17], [2.179, 8.853, 12.842], [7.959, 4.673, 13.484], [1.123, 2.178, 10.985], [6.264, 4.364, 6.058], [4.807, 6.276, 11.134], [9.973, 10.37, 9.531], [7.295, 3.778, 11.013], [4.898, 4.13, 8.73], [10.007, 1.915, 11.081], [6.743, 2.852, 5.608], [3.355, 4.049, 6.191], [1.597, 3.581, 11.692], [0.94, 9.397, 7.441], [4.732, 4.597, 5.503], [8.635, 9.6, 5.59], [7.411, 8.729, 9.512], [4.485, 9.518, 22.132], [5.062, 5.718, 18.572], [5.464, 9.789, 18.783], [2.667, 1.022, 19.619], [9.624, 7.642, 18.566], [7.254, 0.771, 23.891], [1.956, 9.516, 21.925], [0.714, 2.518, 23.514], [7.254, 7.774, 23.903], [1.092, 2.892, 19.209], [7.254, 4.266, 23.897], [4.81, 4.272, 23.94], [4.218, 0.783, 17.955], [4.81, 7.766, 23.942], [4.489, 2.52, 22.126], [8.419, 7.687, 20.277], [8.825, 2.146, 18.405], [0.216, 5.761, 18.765], [8.382, 9.367, 18.349], [0.211, 0.936, 16.127], [5.959, 2.518, 23.52], [9.732, 9.517, 22.134], [5.732, 4.068, 16.387], [6.651, 3.75, 18.121], [7.232, 2.542, 19.786], [4.812, 0.77, 23.942], [7.205, 6.026, 21.942], [5.957, 9.518, 23.523], [10.431, 3.83, 16.738], [4.242, 2.985, 17.35], [9.484, 0.389, 17.618], [0.709, 6.018, 23.516], [4.531, 3.803, 19.163], [1.692, 9.448, 19.364], [0.338, 9.137, 17.854], [3.371, 7.768, 22.411], [5.953, 6.019, 23.523], [0.623, 7.857, 20.024], [6.487, 2.54, 15.343], [8.618, 7.77, 22.425], [7.958, 0.622, 16.155], [7.204, 9.52, 21.938], [6.812, 5.834, 19.877], [4.488, 6.02, 22.123], [10.066, 4.272, 23.944], [0.41, 0.626, 19.346], [2.007, 7.771, 23.889], [7.938, 0.701, 20.338], [9.734, 6.022, 22.13], [1.847, 6.173, 19.887], [7.091, 9.376, 19.866], [1.489, 2.87, 15.15], [3.374, 4.269, 22.408], [5.886, 7.642, 19.982], [3.01, 4.526, 20.221], [1.96, 2.521, 21.925], [3.168, 7.693, 20.02], [2.007, 4.265, 23.882], [4.601, 7.855, 18.38], [3.376, 0.768, 22.408], [8.622, 4.27, 22.423], [10.067, 0.77, 23.943], [9.736, 2.522, 22.13], [0.712, 9.516, 23.515], [3.188, 9.398, 18.041], [8.624, 0.769, 22.42], [2.007, 0.766, 23.879], [5.918, 4.164, 20.554], [9.982, 3.832, 18.565], [1.958, 6.025, 21.93], [10.065, 7.766, 23.947], [7.209, 2.524, 21.936], [2.977, 6.736, 17.206], [8.516, 4.254, 20.177], [1.394, 1.606, 19.448], [10.158, 4.332, 14.498], [4.14, 5.158, 15.621], [8.779, 7.351, 11.618], [8.767, 7.497, 16.446], [7.465, 6.802, 16.792], [0.605, 4.053, 15.53], [9.346, 4.525, 13.479], [1.578, 5.237, 15.722], [5.317, 1.839, 19.405], [5.451, 0.515, 16.359], [7.955, 6.201, 18.201], [9.497, 8.277, 11.959], [2.647, 1.077, 16.562], [6.634, 1.012, 15.543], [8.016, 6.344, 11.289], [7.022, 5.616, 15.95], [6.511, 0.391, 14.112], [9.819, 4.645, 12.185], [2.884, 6.004, 15.844], [1.558, 1.396, 15.57], [2.894, 7.109, 14.69]]}, "structure_after_r2SCAN": {"cell_angstrom": [10.5, 10.5, 29.0], "elements": "O O O O Si O O Si Si Si O O Si O O O O Si Si O O O O O Si Si O Si O O O O O Si Si Si O Si Si Si Si O O O O O O Si O O O O O O O O O O Si Si Si O O Si O O Si O O O Si O O O O O Hf O O Hf O O O O Hf O O O O O O O Hf O Hf O Hf O O Hf O O Hf Hf Hf Hf O Hf Hf O O Hf O O Hf O O O O O O Hf Hf O Hf O O O O O Hf Hf Hf O O Hf O Hf O O Hf O O O O O B O O B O P B B O O O O O O P O O O O P P O", "tags": "101101000001100010010001011001010111111110001101100101011110111010010001211112222122122111112211122211121112211212122121211121121212222212211222111111111111111111111111", "positions_angstrom": [[0.629, 5.668, 10.294], [8.428, 9.501, 7.2], [1.304, 2.373, 9.348], [1.154, 6.154, 12.787], [6.46, 1.243, 5.723], [5.906, 7.747, 16.821], [7.334, 5.438, 5.44], [0.918, 10.482, 6.237], [5.293, 10.36, 7.968], [8.407, 6.592, 5.898], [3.147, 2.494, 5.806], [5.691, 5.629, 12.16], [6.018, 9.029, 10.338], [2.041, 4.934, 5.776], [6.105, 4.55, 7.69], [6.341, 0.931, 7.316], [5.198, 10.23, 9.572], [0.314, 2.493, 8.05], [7.405, 8.448, 7.895], [1.475, 8.261, 9.677], [0.814, 1.424, 6.96], [8.409, 8.034, 5.068], [5.873, 8.886, 7.506], [4.533, 5.225, 9.879], [0.693, 5.272, 6.644], [5.521, 0.31, 12.636], [5.692, 1.722, 11.873], [3.574, 0.929, 5.851], [9.287, 2.164, 8.443], [5.331, 2.734, 9.451], [3.861, 0.274, 7.327], [3.962, 0.061, 12.932], [2.281, 0.068, 5.339], [0.262, 9.121, 8.896], [2.3, 7.275, 12.985], [0.705, 4.999, 11.758], [3.412, 6.731, 11.949], [0.687, 6.865, 9.247], [9.146, 1.258, 9.805], [7.177, 5.047, 11.942], [2.352, 10.44, 12.826], [7.872, 6.982, 7.39], [10.147, 10.115, 5.289], [5.003, 0.852, 5.053], [6.214, 9.587, 11.836], [9.838, 7.747, 8.882], [0.218, 3.897, 7.309], [6.439, 2.362, 10.589], [1.851, 0.898, 11.602], [9.927, 5.966, 5.873], [1.153, 6.205, 7.872], [5.206, 7.654, 10.387], [7.592, 0.254, 5.063], [1.669, 0.505, 14.192], [3.555, 4.084, 7.817], [7.566, 1.268, 10.14], [2.008, 8.853, 12.716], [7.793, 4.705, 13.393], [1.072, 2.182, 10.963], [6.264, 4.364, 6.058], [4.689, 6.302, 11.081], [9.949, 10.357, 9.528], [7.161, 3.758, 10.971], [4.898, 4.13, 8.73], [9.961, 1.916, 11.06], [6.743, 2.852, 5.608], [3.355, 4.049, 6.191], [1.525, 3.586, 11.671], [0.94, 9.397, 7.441], [4.732, 4.597, 5.503], [8.635, 9.6, 5.59], [7.386, 8.705, 9.516], [4.093, 9.537, 21.91], [4.768, 5.732, 18.343], [5.163, 9.818, 18.555], [2.356, 1.015, 19.536], [9.301, 7.666, 18.357], [6.862, 0.79, 23.67], [1.564, 9.535, 21.704], [0.322, 2.537, 23.292], [6.861, 7.793, 23.682], [0.773, 2.906, 19.165], [6.861, 4.286, 23.676], [4.418, 4.291, 23.718], [3.911, 0.808, 17.78], [4.418, 7.785, 23.721], [4.097, 2.539, 21.905], [8.068, 7.695, 20.06], [8.541, 2.181, 18.236], [-0.134, 5.782, 18.573], [8.091, 9.394, 18.165], [-0.12, 0.924, 15.88], [5.567, 2.538, 23.299], [9.34, 9.536, 21.913], [5.472, 4.085, 16.189], [6.369, 3.778, 17.912], [6.899, 2.57, 19.571], [4.42, 0.79, 23.721], [6.813, 6.046, 21.721], [5.565, 9.537, 23.302], [10.386, 3.737, 16.675], [3.96, 3.029, 17.132], [9.215, 0.409, 17.459], [0.316, 6.038, 23.295], [4.197, 3.855, 18.947], [1.38, 9.458, 19.189], [0.038, 9.16, 17.664], [2.979, 7.787, 22.19], [5.561, 6.038, 23.302], [0.279, 7.877, 19.821], [6.213, 2.545, 15.144], [8.226, 7.789, 22.203], [7.633, 0.675, 16.113], [6.811, 9.539, 21.717], [6.494, 5.855, 19.654], [4.096, 6.039, 21.902], [9.674, 4.291, 23.723], [0.102, 0.638, 19.182], [1.615, 7.791, 23.668], [7.59, 0.72, 20.115], [9.342, 6.041, 21.909], [1.502, 6.202, 19.668], [6.765, 9.392, 19.647], [1.222, 2.832, 14.898], [2.982, 4.289, 22.187], [5.547, 7.664, 19.761], [2.674, 4.571, 19.999], [1.568, 2.54, 21.704], [2.819, 7.719, 19.825], [1.615, 4.284, 23.661], [4.286, 7.876, 18.173], [2.984, 0.788, 22.187], [8.23, 4.29, 22.202], [9.675, 0.789, 23.721], [9.344, 2.541, 21.909], [0.32, 9.535, 23.294], [2.876, 9.422, 17.864], [8.232, 0.789, 22.199], [1.615, 0.785, 23.658], [5.58, 4.193, 20.328], [9.708, 3.824, 18.422], [1.566, 6.044, 21.708], [9.673, 7.786, 23.726], [6.817, 2.543, 21.715], [2.661, 6.718, 17.069], [8.17, 4.295, 19.976], [1.082, 1.615, 19.362], [9.859, 4.348, 14.528], [3.908, 5.209, 15.444], [8.722, 7.268, 11.48], [8.431, 7.564, 16.203], [7.141, 6.857, 16.56], [0.421, 4.016, 15.41], [9.166, 4.52, 13.43], [1.376, 5.209, 15.51], [4.995, 1.88, 19.188], [5.106, 0.561, 16.157], [7.625, 6.264, 17.971], [9.492, 8.134, 11.857], [2.255, 1.148, 16.53], [6.35, 1.031, 15.416], [7.92, 6.294, 11.144], [6.712, 5.665, 15.722], [6.362, 0.33, 14.029], [9.71, 4.584, 12.162], [2.639, 6.016, 15.69], [1.262, 1.386, 15.421], [2.675, 7.164, 14.591]]}, "run_times": ["melt and quench of 2 cells with the learned potential PET-MAD, 64 runs (168 atoms): 2,124 to 6,098 s each on 4 vCPUs (AMD EPYC, Intel Xeon).", "r²SCAN relaxation, 128 runs (168 atoms): 118 to 1,279 s each on 16 vCPUs (AMD EPYC, Intel Xeon).", "HSE06 single point, 4 runs (168 atoms): 417 to 1,063 s each on 16 vCPUs (AMD EPYC, Intel Xeon)."]}